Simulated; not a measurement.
{"formula": "VBO3", "space_group": "R-3c", "property": "the gap and the moments in a hybrid functional", "method": {"name": "a hybrid functional, starting from the crystal as relaxed in r²SCAN+U (U = 1 eV on V)", "program": "dft", "settings": {"hybrid": "PBE0"}, "run_in": "PBE0", "as_run": ["The DFT code calculated the crystal as relaxed in r²SCAN+U, with no atom moved and in its magnetic order, in PBE0, which has 25% exact exchange at every range, with the rest of exchange and correlation from PBE."], "in_general": "Bands and any moments are made self-consistent in the hybrid from the ground state's magnetic order, with atoms held and without spin–orbit coupling. The less a crystal screens, the more exact exchange it needs. In our tests against 125 nonmagnetic solids' measured gaps, HSE06 was mostly nearer where PBE0 gave under 5 eV, which averaged 0.5 too wide. PBE0 was nearer above. Beyond 6.5 eV both fell short. The DFT code gives the levels and the moments, and our own scripts find the band edges among them."}, "notes": ["The DFT code calculated the crystal as relaxed in r²SCAN+U, with no atom moved and in its magnetic order, in PBE0, which has 25% exact exchange at every range, with the rest of exchange and correlation from PBE."], "structure": {"cell": {"a": 4.628, "c": 14.55}, "sites": [["V", "6b", 0, 0, 0], ["B", "6a", 0, 0, 0.25], ["O", "18e", 0.2976, 0, 0.25]], "relaxed_in": "r²SCAN+U (U = 1 eV on V)", "starting_structure": "a measured one from the Crystallography Open Database"}, "values": {"band_gap_by_PBE0_in_eV": 3.62}, "notes_on_the_results": {"notes": ["Band gap (PBE0): 3.62 eV, indirect, from a point near k = (0, 0.28, 0.75) to Γ. Both edges belong to the majority spin. The least direct gap within one spin is 3.72 eV, at Γ. r²SCAN+U's own gap is 1.13 eV, and its least direct gap within one spin is 1.21 eV. Here k is in the reciprocal axes of the conventional cell.", "Moments in PBE0: V 1.60 (1.61 before) μB, with a net moment of 2.00 μB per formula unit."]}, "run_times": {"this_calculation": ["PBE0 single point with band energies (10 atoms, 108 k-points, bands at 3 k-points, spin-polarised): 19 s on 16 vCPUs (AMD EPYC)."]}}